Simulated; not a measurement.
{"formula": "MnSb2S4", "space_group": "C2/m", "property": "vacancy", "of": {"defect": "Mn vacancy", "site": ["Mn", "2a", 0, 0, 0], "charge": 0}, "method": {"name": "r²SCAN+rVV10 supercell, relaxed in a fixed cell", "program": "dft", "known_error": "In 25 pure metals the vacancy's energy was 0.3 eV from the measured one on average and up to 1.1 eV off, and five vacancies other than O's in compounds with a gap were 0.2 to 1.1 eV too low; no alloy or metallic compound was checked, and of magnetic compounds only two oxides, whose O vacancies were 0.3 and 0.9 eV too high."}, "notes": ["It is in an antiferromagnetic supercell of 84 atoms that repeats every 11.4 Å.", "In the compound the chemical potential of Mn is at most its element's, and wherever it is lower, the vacancy costs less by as much.", "Only the neutral defect was calculated, though in a crystal with a gap a charged one may cost less.", "An element's sites are numbered in the order in which the structure lists them.", "The values leave out spin–orbit coupling.", "The remaining notes are on the crystal's structure and ground state.", "A non-collinear magnetic order, of which none was calculated, may be lower.", "Without a U, the gap in r²SCAN+rVV10 of a compound with moments on an open d shell can be several times too narrow.", "r²SCAN+rVV10 can choose the wrong magnetic order, or give one to a crystal that really has none."], "structure": {"cell": {"a": 12.557, "b": 3.802, "c": 15.062, "beta": 113.94}, "sites": [["Mn", "2a", 0, 0, 0], ["Mn", "2c", 0, 0, 0.5], ["Sb", "4i", 0.2312, 0, 0.3736], ["Sb", "4i", 0.3546, 0, 0.1306], ["S", "4i", 0.0069, 0, 0.1674], ["S", "4i", 0.1608, 0, 0.6724], ["S", "4i", 0.3441, 0, 0.9623], ["S", "4i", 0.3876, 0, 0.5412]], "relaxed_in": "r²SCAN+rVV10", "starting_structure": "a calculated one from the Materials Project"}, "values": {"formation_energy_with_its_atom_put_in_its_element_eV": 2.47, "the_same_with_no_atom_moved_eV": 3.1, "element_as": "antiferromagnetic δ-Mn (space group Im-3m, lower in r²SCAN+rVV10 than its usual form)", "change_of_net_moment_muB": 5.0}, "ground_state": {"method": "r²SCAN+rVV10", "program": "dft", "energy_above_hull_meV_per_atom": 2, "magnetic_order": "antiferromagnetic"}, "notes_on_the_results": {"notes": ["Of the sites that DFT relaxed, the cheapest is Mn1. In the unrelaxed cell, electrons or holes crowd the bands, for which our own rough estimate has taken 0.28 eV off. Without such corrections, relaxing gains 0.90 eV.", "Relaxing moves the nearest atoms: 6 S by between 0.14 Å inwards and 0.28 Å outwards.", "The crystal's gap in r²SCAN+rVV10 is 1.16 eV, and the vacancy leaves 2.0 empty states about 0.2 eV above the valence band.", "A learned potential (PET-OMat) gave DFT its first guesses, and found no other low minimum by pushing the atoms around this vacancy. 14 further starting structures for DFT had a new bond between two of the vacancy's anions, or one anion moved into the empty site. One of the first kind gave the lowest form, though those anions moved apart again. Also relaxed: Mn1 from its first guess, at the same energy (its largest move is S's 0.21 Å); Mn2 from a starting structure with bonded anions, 0.19 eV higher (its largest move is S's 0.26 Å); Mn2 from its first guess, 0.22 eV higher (its largest move is S's 0.24 Å); Mn2 from a starting structure with an anion in the empty site, 0.26 eV higher; Mn1 from a starting structure with bonded anions, 1.02 eV higher; Mn2 from a starting structure with bonded anions, 1.06 eV higher; Mn1 from a starting structure with an anion in the empty site, 1.12 eV higher; Mn2 from a starting structure with bonded anions, 1.13 eV higher; Mn1 from a starting structure with bonded anions, 1.18 eV higher; Mn2 from a starting structure with an anion in the empty site, 1.18 eV higher."]}, "run_times": {"this_property": ["The learned potential PET-OMat, relaxations of a supercell with a vacancy (83 atoms, 2 defect positions): 40 s on 16 vCPUs (AMD EPYC).", "r²SCAN+rVV10 relaxation in a fixed cell, 17 runs (4 k-points, spin-polarised): from 60 s (83 atoms, 6 steps) to 5.4 min (83 atoms, 20 steps) on 16 vCPUs (AMD EPYC), summing to 44 min.", "r²SCAN+rVV10 single point, 12 runs (spin-polarised): from 11 s (28 atoms, 12 k-points) to 57 s (83 atoms, 8 k-points) on 16 vCPUs (AMD EPYC), summing to 6.8 min.", "Together these used 14 vCPU-hours.", "Its runs, timed or not, include those on the perfect crystal, but not any shared ones behind its element's energy."]}}